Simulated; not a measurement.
{"material": "amorphous Hf₅₁Zr₂₃Nb₁₈Si₈ oxide", "family": "amorphous high-κ oxides", "design": {"base": "Hf", "second": "Nb", "second_percent": 18, "third": "Si", "third_percent": 8, "fourth": "Zr", "fourth_percent": 23, "nitrogen": 0}, "nominal_atomic_percent": {"Hf": 16.5, "Nb": 5.83, "O": 67.64, "Si": 2.59, "Zr": 7.44}, "method": "One cell of this glass, which learned potentials quenched from the melt and DFT then relaxed. One cell's values scatter about the glass's. Springs kept the hot anions from pairing. So fast a quench leaves more disorder than a real glass has, and the composition may really crystallise or unmix. VASP then calculated the cells in r²SCAN+rVV10 at one k-point, without spin. A cell counts as relaxed if no force is over 0.15 eV/Å. A learned potential proposes how the ions follow a strain or a field, and directions in which it slides are pinned. That can leave one cell's modulus a fifth too high. The moduli are Voigt's averages, an upper bound. Neighbours are counted within 1.32 times the cation's usual distance to its three nearest anions, and their means are over the cations. The mean bond length averages each kind of bond's median. The formation energy is from the elements' crystals and molecules, whose runs had their own cutoff and k-meshes, with no correction. The electrons' responses are plain r²SCAN's. The spectrum is of independent electrons on a finer mesh, with the empty bands raised by HSE06's shift. Tauc's line is fitted where α is 30,000 to 200,000 per cm, and no gap is given where it ends well below the cells' lowest transitions. The index is at 633 nm, from ε∞ in a finite field, with that spectrum's dispersion.", "check_against_measurements": {"summary": "Against measurements on dense films and bulk glasses of oxides and oxynitrides, this method's mean error, and its root-mean-square error in a change, were: density 1% low and 5% (45 cases); Young's modulus 18% low and 21% (29 cases); index 1% high and 3% (34 cases); dielectric constant κ 3% low and 37% (76 cases); Tauc gap 13% low and 23% (31 cases, and 1 with no value). Over amorphous materials of all sorts, they were 1% high and 2% for 50 bond lengths, and 1% high and 13% for 53 coordination numbers. No formation energy or thermal conductivity was compared.", "properties": {"density": {"bar": "met", "least_change_taken_as_resolved": "12%"}, "Young's modulus": {"bar": "missed, with an error in a change of 21% (23% among films), against a bar of 11% and 64% for predicting no change", "least_change_taken_as_resolved": "26%"}, "refractive index": {"bar": "missed, with an error in a change of 4.1% among films, against a bar of 3.5% and 19% for predicting no change", "least_change_taken_as_resolved": "7%"}, "dielectric constant κ": {"bar": "missed, with an error in a change of 37% (45% among films), against a bar of 15% and 90% for predicting no change", "least_change_taken_as_resolved": "57%"}, "Tauc gap": {"bar": "missed, with an error in a change of 23%, against a bar of 9% and 39% for predicting no change", "least_change_taken_as_resolved": "26%"}, "mean bond length": {"bar": "missed, with an error in a change of 2.7% among films, against a bar of 2% and 22% for predicting no change", "least_change_taken_as_resolved": "4%"}, "mean coordination number": {"bar": "missed, with an error in a change of 13% (15% among films), against a bar of 10% and 69% for predicting no change", "least_change_taken_as_resolved": "17%"}}}, "atoms_in_the_cell": {"Hf": 16, "Nb": 6, "O": 67, "Si": 3, "Zr": 7}, "density_g_per_cm3": 6.909, "youngs_modulus_gpa": 107.853, "mean_coordination": 6.125, "mean_bond_length_angstrom": 2.063, "formation_energy_ev_per_atom": -3.436, "bulk_modulus_gpa": 110.658, "shear_modulus_gpa": 40.317, "failures": [], "structure_from_the_learned_potential": {"cubic_cell_side_angstrom": 10.826, "positions_angstrom": {"Hf": [[1.407, 2.159, 4.566], [5.749, 4.236, 3.697], [10.507, 5.125, 7.254], [0.918, 1.572, 1.238], [3.969, 2.377, 1.7], [7.453, 9.106, 1.582], [5.106, 7.366, 0.22], [5.246, 0.018, 10.708], [0.037, 1.951, 7.888], [0.85, 7.295, 5.088], [2.379, 8.976, 1.262], [6.95, 3.242, 7.512], [6.265, 4.014, 10.691], [8.095, 5.848, 4.977], [4.452, 7.273, 3.431], [3.337, 5.204, 5.886]], "Nb": [[9.321, 4.028, 2.445], [10.067, 10.362, 3.114], [2.162, 10.468, 8.697], [8.468, 0.745, 10.502], [10.686, 7.08, 1.654], [4.626, 1.977, 5.576]], "O": [[8.971, 5.416, 8.817], [5.875, 8.186, 2.197], [6.885, 1.802, 5.918], [1.706, 8.699, 9.263], [8.278, 4.319, 6.343], [9.257, 0.511, 4.61], [8.063, 3.571, 1.087], [5.201, 8.373, 5.113], [4.718, 6.432, 6.929], [0.159, 9.228, 4.651], [4.963, 2.291, 3.724], [0.223, 10.713, 8.25], [9.066, 10.005, 10.284], [1.297, 7.301, 0.586], [0.776, 6.621, 3.216], [7.201, 7.028, 6.271], [5.827, 8.916, 7.562], [2.941, 3.166, 5.545], [3.021, 0.846, 4.864], [9.69, 0.687, 1.576], [5.419, 3.923, 5.733], [2.869, 7.476, 5.112], [0.46, 8.333, 6.967], [9.783, 5.692, 0.442], [0.456, 0.997, 5.993], [9.86, 6.431, 5.714], [4.332, 4.465, 10.056], [6.876, 0.413, 9.239], [2.537, 2.432, 0.166], [10.303, 2.987, 3.765], [5.175, 2.156, 10.622], [8.551, 9.247, 3.214], [4.352, 6.864, 9.323], [3.666, 7.041, 1.602], [0.172, 3.77, 8.768], [10.751, 3.319, 6.244], [2.208, 2.624, 2.676], [0.284, 9.004, 2.067], [0.886, 0.664, 3.135], [1.665, 10.689, 0.358], [9.904, 7.95, 9.146], [2.696, 9.932, 7.038], [4.331, 0.49, 1.584], [3.436, 4.487, 7.847], [7.823, 3.712, 3.888], [8.354, 9.865, 6.783], [8.84, 1.862, 7.38], [6.405, 6.135, 3.816], [8.924, 7.845, 1.057], [9.198, 5.777, 3.066], [6.774, 8.515, 10.497], [3.981, 5.321, 3.934], [3.854, 0.395, 9.262], [10.078, 1.797, 10.037], [5.085, 2.202, 7.645], [4.087, 9.16, 0.096], [5.099, 0.073, 5.85], [5.346, 3.931, 1.741], [0.895, 6.241, 8.401], [3.224, 9.118, 3.169], [7.054, 0.212, 1.023], [6.707, 5.962, 0.081], [7.695, 3.045, 9.494], [6.097, 4.808, 8.483], [10.693, 3.43, 1.199], [1.382, 5.486, 5.953], [2.014, 1.707, 8.314]], "Si": [[5.754, 7.679, 6.525], [4.557, 5.447, 8.602], [0.558, 7.787, 8.532]], "Zr": [[3.525, 9.712, 5.16], [9.573, 3.933, 10.181], [8.419, 7.041, 10.058], [8.94, 2.387, 5.325], [6.702, 10.719, 7.254], [10.258, 10.068, 6.376], [3.603, 2.644, 9.201]]}}, "structure_relaxed_by_dft": {"cubic_cell_side_angstrom": 10.777, "positions_angstrom": {"Hf": [[1.385, 2.16, 4.534], [5.722, 4.232, 3.676], [10.448, 5.072, 7.185], [0.908, 1.57, 1.181], [3.949, 2.367, 1.694], [7.416, 9.069, 1.602], [5.073, 7.343, 0.225], [5.228, 0.008, 10.659], [0.048, 1.906, 7.825], [0.855, 7.242, 5.064], [2.377, 8.907, 1.283], [6.948, 3.224, 7.484], [6.244, 3.987, 10.654], [8.056, 5.859, 4.951], [4.412, 7.246, 3.438], [3.33, 5.191, 5.856]], "Nb": [[9.298, 4.083, 2.387], [10.037, 10.319, 3.106], [2.142, 10.406, 8.774], [8.429, 0.779, 10.452], [10.633, 7.06, 1.647], [4.586, 1.977, 5.541]], "O": [[8.928, 5.38, 8.79], [5.83, 8.145, 2.19], [6.855, 1.83, 5.847], [1.716, 8.607, 9.237], [8.268, 4.324, 6.322], [9.229, 0.514, 4.578], [8.027, 3.521, 1.103], [5.17, 8.347, 5.116], [4.715, 6.39, 6.918], [0.206, 9.18, 4.621], [4.946, 2.281, 3.691], [0.217, 10.634, 8.231], [9.024, 10.011, 10.108], [1.276, 7.223, 0.563], [0.796, 6.577, 3.188], [7.185, 7.019, 6.284], [5.782, 8.888, 7.57], [2.911, 3.152, 5.524], [2.997, 0.845, 4.844], [9.623, 0.651, 1.551], [5.37, 3.927, 5.703], [2.876, 7.384, 5.123], [0.49, 8.263, 6.936], [9.681, 5.625, 0.514], [0.484, 0.943, 5.965], [9.819, 6.42, 5.684], [4.314, 4.453, 10.028], [6.818, 0.436, 9.203], [2.519, 2.424, 0.157], [10.233, 2.992, 3.7], [5.161, 2.153, 10.597], [8.54, 9.163, 3.219], [4.315, 6.841, 9.284], [3.61, 7.042, 1.598], [0.168, 3.731, 8.682], [10.704, 3.26, 6.161], [2.19, 2.624, 2.663], [0.315, 8.971, 2.036], [0.889, 0.659, 3.079], [1.659, 10.628, 0.256], [9.871, 7.891, 9.103], [2.68, 9.876, 7.071], [4.273, 0.468, 1.577], [3.423, 4.451, 7.81], [7.788, 3.772, 3.864], [8.311, 9.825, 6.742], [8.778, 1.877, 7.347], [6.344, 6.144, 3.823], [8.901, 7.864, 0.997], [9.134, 5.83, 3.055], [6.723, 8.513, 10.456], [3.944, 5.285, 3.897], [3.863, 0.421, 9.215], [10.1, 1.788, 10.022], [5.088, 2.185, 7.599], [4.043, 9.12, 0.067], [5.072, 0.084, 5.831], [5.318, 3.94, 1.73], [0.89, 6.159, 8.366], [3.175, 9.065, 3.188], [7.029, 0.211, 1.034], [6.674, 5.945, 0.101], [7.691, 2.987, 9.478], [6.085, 4.769, 8.469], [10.683, 3.435, 1.176], [1.359, 5.429, 5.925], [2.002, 1.682, 8.285]], "Si": [[5.729, 7.656, 6.523], [4.536, 5.421, 8.569], [0.576, 7.707, 8.499]], "Zr": [[3.476, 9.67, 5.208], [9.563, 3.911, 10.117], [8.351, 7.031, 9.994], [8.869, 2.396, 5.254], [6.66, 10.68, 7.232], [10.234, 9.982, 6.365], [3.591, 2.631, 9.146]]}}, "run_times": ["melt and quench on the learned potential PET-MAD-S 1.6 (with VASP's single points, to correct its pressure), 6 runs (99 to 102 atoms): 6,951 to 10,820 s each on 4 vCPUs (AMD EPYC).", "r²SCAN+rVV10 relaxation in VASP, 6 runs (99 to 102 atoms): 427 to 1,256 s each on 16 vCPUs (AMD EPYC, Intel Xeon).", "r²SCAN response to a field in VASP, 4 runs (99 to 102 atoms): 1,614 to 2,801 s each on 16 vCPUs (AMD EPYC, Intel Xeon).", "r²SCAN+rVV10 force constants in VASP, 4 runs (99 to 102 atoms): 493 to 923 s each on 16 vCPUs (AMD EPYC, Intel Xeon).", "r²SCAN+rVV10 elastic constants in VASP, 6 runs (99 to 102 atoms): 948 to 1,293 s each on 16 vCPUs (AMD EPYC, Intel Xeon).", "HSE06 levels in VASP, 4 runs (99 to 102 atoms): 252 to 316 s each on 16 vCPUs (AMD EPYC).", "r²SCAN optical spectrum in VASP, 4 runs (99 to 102 atoms): 805 to 1,136 s each on 16 vCPUs (AMD EPYC, Intel Xeon)."]}